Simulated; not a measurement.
{"formula": "Rb2MgPo2", "space_group": "Ibam", "property": "refractive index and optical absorption", "method": {"name": "r²SCAN with spin–orbit coupling, by independent particles, with the shift that would give HSE06's gap without the coupling, and without excitons, local fields or phonons", "program": "dft", "known_error": "In our tests it missed 15 measured gaps of compounds of Tl, Pb or Bi by 0.4 eV on average, mostly too low, and eight refractive indices were 4% too high."}, "notes": ["Each transition is smeared by 0.1 eV, which limits how well an onset is placed.", "The remaining notes are on the crystal's structure and ground state.", "Nearly all the compounds of Po from which the hull is built are copies of like elements' compounds, so a missing competing phase is likelier than usual.", "Without spin–orbit coupling, the gap in r²SCAN+rVV10 of a compound of Pb, Bi or Po can be far wider than the real one, as it is in PbTe and Bi₂Te₃.", "With spin–orbit coupling a gap in r²SCAN+rVV10 is usually too narrow, so it needn't be nearer the real one than the gap without."], "caution": "Some of these results are doubtful; see the notes after them.", "structure": {"cell": {"a": 7.848, "b": 14.974, "c": 7.284}, "sites": [["Rb", "8j", 0.1732, 0.3566, 0], ["Mg", "4a", 0, 0, 0.25], ["Po", "8j", 0.1982, 0.1084, 0]], "relaxed_in": "r²SCAN+rVV10", "starting_structure": "a guess, made by putting other elements into another crystal's structure, with its cell estimated from like compounds, by learned potentials and a fit to DFT's volumes"}, "values": {"refractive_index_at_long_wavelengths": 2.25, "electronic_permittivity": 5.08, "refractive_index_at_589_nm": 2.53, "refractive_index_at_589_nm_by_polarisation": {"along a": 2.49, "along b": 2.52, "along c": 2.58}, "birefringence_at_long_wavelengths": 0.07, "birefringence_at_589_nm": 0.089, "abbe_number": null, "onset_of_direct_absorption_at_1_per_μm_eV": 1.8, "onset_above_band_gap_eV": 0.07, "onset_of_direct_absorption_at_10_per_μm_eV": 2.98, "direct_absorption_at_589_nm_per_μm": 3.6, "efficiency_of_an_ideal_solar_cell_0.5_μm_thick_by_direct_absorption_percent": 26.1}, "ground_state": {"method": "r²SCAN+rVV10", "program": "dft", "energy_above_hull_meV_per_atom": 0, "magnetic_order": "none"}, "notes_on_the_results": {"notes": ["Every transition is moved up by 0.15 eV, which without the coupling would make the least direct gap 2.39 eV, as in HSE06. The coupling narrows r²SCAN's least direct gap by 0.66 eV, to 1.58 eV, which the shift makes 1.73 eV. The band gap is taken as 1.73 eV too, since the change in r²SCAN's would leave the one in HSE06 at 1.76 eV, above that direct gap.", "The polarisations' onsets lie close together: their spread, from where one reaches 1 per μm to where all do, is 0.04 eV.", "Up to 9 eV, the mean ε₂, smoothed by 0.1 eV, has a peak of 7.6 at 4.4 eV.", "Light of 589 nm lies above the direct gap, so the index there is the real part of a complex one, which we haven't tested and which can change fast with the wavelength. The mean index rises by 0.0662 from 656 to 486 nm, for an Abbe number of 23.1, which doesn't count, since the crystal absorbs at or near those wavelengths.", "Sunlight (AM1.5G) offers 21.6 mA/cm² above the band gap of 1.73 eV, of which a film 500 nm thick on a mirror, with no reflection at its front, absorbs 19.8. With only the radiative loss of a perfect absorber with that gap, a film's efficiency would be 26.1%.", "Without the coupling, by the same functional and shift, absorption would reach 1 per μm at 2.42 eV, which is 0.21 eV above its band gap of 2.21 eV; the index at 589 nm would be 2.41; a film's efficiency would be 12.5%."]}, "run_times": {"this_property": ["r²SCAN single point, 2 runs (10 atoms): 19 s (32 k-points) and 26 s (96 k-points) on 4 vCPUs (Intel Xeon).", "r²SCAN single point with band energies, 2 runs (10 atoms, 32 k-points): 19 s (bands at 8 k-points) and 33 s (bands at 30 k-points) on 4 vCPUs (Intel Xeon).", "HSE06 single point with band energies (10 atoms, 32 k-points, bands at 3 k-points): 48 s on 16 vCPUs (Intel Xeon).", "r²SCAN+SOC single point with band energies (10 atoms, 32 k-points, with a search for the band edges over many further k-points): 6.0 min on 16 vCPUs (Intel Xeon).", "r²SCAN+SOC single point with independent-particle optics (10 atoms, 48 k-points, 1,296-point k-mesh for the optics, 142 empty bands): 44 min on 32 vCPUs (Intel Xeon).", "r²SCAN single point with independent-particle optics (10 atoms, 48 k-points, 1,296-point k-mesh for the optics, 71 empty bands): 3.3 min on 16 vCPUs (Intel Xeon).", "r²SCAN single point with independent-particle optics (10 atoms, 48 k-points, 71 empty bands, k·p interpolation between the k-points): 6.3 min on 4 vCPUs (Intel Xeon).", "Together these used 27 vCPU-hours."]}}